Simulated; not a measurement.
{"subject": "Segregation of C in place of Si to the Σ5 (210)[001] symmetric tilt boundary of NiSi2 (fluorite)", "series": ["Guests in place of Si at the Σ5 (210)[001] symmetric tilt boundary of NiSi2 (fluorite), in which the guest changes", "C in place of Si at the grain boundaries of NiSi2 (fluorite), in which the boundary changes"], "method": "Plane-wave PAW r²SCAN in our DFT code, at a cutoff of 480 eV, with no spin–orbit coupling, zero-point energy or entropy. The periodic cell has 252 sites and one guest for every 1.30 nm² of the boundary, 10.8 Å from its images. Its size is fixed, and its second boundary, whose atoms are held, is 12.9 Å away. The learned potential PET-MAD proposed forms at the boundary from 115 starts. r²SCAN relaxed 7 of those forms, mostly the likeliest to be lowest. The perfect crystal, in a cell of 96 sites, was searched likewise. Throughout, the perfect crystal included, the guest replaces one Si atom. It may prefer another sort of site, which isn't compared here. A guest beside a vacancy wasn't tried, and a large one may lie lower there. Relaxations ran to 0.015 eV/Å, looser than the program's default, on 3 k-points with a Gaussian smearing of 0.25 eV. Each energy is a single point on 19 k-points, at a smearing of 0.15 eV, with a search for lower electronic states, extrapolated to no smearing. In those the program solves a few k-points and interpolates to the rest, which isn't its default, and the search's trials take a coarser mesh. The other cells' meshes are about as dense. The other methods are such single points on r²SCAN's lowest structures, scaled to their own volume of NiSi2: PBEsol (390 eV, lengths × 1.0007) and RPBE (390 eV, lengths × 1.0174). Neighbours are an element's atoms up to 1.25 times as far as its nearest. A segregation energy is a form's energy less that of the guest's lowest form in the perfect crystal, so a negative one means that the boundary binds it. Whether the guest would dissolve or precipitate isn't tested.", "known_errors": "In our tests on 6 cases in conducting compounds, twice the area moved the lowest segregation energy by 0.03 eV on average (3% of the mean size, and at most 0.05 eV), and the change in the work of separation by 0.02 eV on average (2% of the mean size, and at most 0.03 eV). Harder searches on other potentials found a form over 0.05 eV lower, in the bulk or at the boundary, in 1 of 20 random cases, and on the faces in 1 of 20. The wider cells were of NiAl, RuAl and TiN, the searches were in those, ZrN and TaN, and neither had a silicide or an antisite. ", "lab_check": "Too few measurements could be compared to pass or fail our segregation energies in conducting compounds. Against the only one, a loosely measured free energy in NiAl, r²SCAN bound the guest too strongly, by 438% of the measured size.", "clean_boundary": {"method": "r²SCAN", "crystal": "fluorite", "sigma": 5, "disorientation_deg": 36.87, "energy_J_m2": 0.953, "excess_volume_A": 0.22, "roomiest_hole_radius_A": 2.45, "roomiest_hole_radius_in_the_bulk_A": 2.33, "repeat_in_coincidence_cells": 2, "found_by": "A search of 6,243 trials on interatomic potentials, ranked by the learned PET-MAD, varied the grains' slide, the boundary's number of atoms and its repeat, at the crystal's composition. r²SCAN relaxed the lowest candidates, and this is the lowest of those that ended soundly, or the simplest that ties with it. Another form lies within 3% of its energy."}, "in_the_perfect_crystal": [{"form": "off its site, with one Si site left empty 2.1 Å away", "r²SCAN": {"site_without_the_guest": {"neighbours": "4 Ni at a mean 2.33 Å and 6 Si at a mean 2.69 Å", "Voronoi_volume_A3": 14.0}, "guest_off_that_site_A": 2.12, "guest_to_neighbours_A": {"Si": [1.85, 1.86, 1.94, 2.09], "Ni": [1.93]}, "guest_Voronoi_volume_A3": 9.2, "largest_move_of_the_host_A": 1.33, "guest_Bader_charge_e": -2.56, "guest_Hirshfeld_moment_muB": 0.0}, "PBEsol": {"guest_Hirshfeld_moment_muB": 0.0}, "RPBE": {"guest_Hirshfeld_moment_muB": 0.0}}], "at_the_boundary": [{"form": "off its site, 0.2 Å from the plane, with one Si site left empty 1.7 Å away", "such_places_per_nm2": 1.54, "r²SCAN": {"site_without_the_guest": {"neighbours": "4 Ni at a mean 2.41 Å and 5 Si at a mean 2.62 Å", "Voronoi_volume_A3": 14.2}, "guest_off_that_site_A": 1.73, "guest_to_neighbours_A": {"Si": [1.92, 1.93, 1.95, 1.98], "Ni": [2.03]}, "guest_Voronoi_volume_A3": 11.5, "largest_move_of_the_host_A": 0.26, "guest_Bader_charge_e": -2.67, "guest_Hirshfeld_moment_muB": 0.0, "segregation_energy_eV": -2.31}, "PBEsol": {"guest_Hirshfeld_moment_muB": 0.0}, "RPBE": {"guest_Hirshfeld_moment_muB": 0.0}}, {"form": "off its site, 0.2 Å from the plane, with one Si site left empty 2.2 Å away", "such_places_per_nm2": 1.54, "r²SCAN": {"site_without_the_guest": {"neighbours": "4 Ni at a mean 2.34 Å and 4 Si at a mean 2.70 Å", "Voronoi_volume_A3": 15.2}, "guest_off_that_site_A": 2.19, "guest_to_neighbours_A": {"Si": [1.89, 1.89, 1.91, 1.92], "Ni": [2.17]}, "guest_Voronoi_volume_A3": 11.1, "largest_move_of_the_host_A": 0.25, "guest_Bader_charge_e": -2.8, "guest_Hirshfeld_moment_muB": 0.0, "segregation_energy_eV": -2.17}}, {"form": "in place of Si, on the plane (the roomiest site)", "such_places_per_nm2": 1.54, "r²SCAN": {"site_without_the_guest": {"neighbours": "1 Ni at a mean 2.24 Å and 4 Si at a mean 2.42 Å", "Voronoi_volume_A3": 16.6}, "guest_off_that_site_A": 0.74, "guest_to_neighbours_A": {"Si": [1.92, 1.94, 1.95, 1.96]}, "guest_Voronoi_volume_A3": 13.3, "largest_move_of_the_host_A": 0.2, "guest_Bader_charge_e": -2.7, "guest_Hirshfeld_moment_muB": 0.0, "segregation_energy_eV": -1.95}}, {"form": "off its site, 0.7 Å from the plane, with one Si site left empty 1.6 Å away", "such_places_per_nm2": 1.54, "r²SCAN": {"site_without_the_guest": {"neighbours": "3 Ni at a mean 2.35 Å and 5 Si at a mean 2.61 Å", "Voronoi_volume_A3": 14.7}, "guest_off_that_site_A": 1.58, "guest_to_neighbours_A": {"Si": [1.87, 1.87, 1.91], "Ni": [1.98]}, "guest_Voronoi_volume_A3": 11.9, "largest_move_of_the_host_A": 0.68, "guest_Bader_charge_e": -2.35, "guest_Hirshfeld_moment_muB": 0.0, "segregation_energy_eV": -1.6}}, {"form": "off its site, 1.4 Å from the plane, with one Si site left empty 2.1 Å away", "such_places_per_nm2": 1.54, "r²SCAN": {"site_without_the_guest": {"neighbours": "4 Ni at a mean 2.34 Å and 6 Si at a mean 2.69 Å", "Voronoi_volume_A3": 14.0}, "guest_off_that_site_A": 2.12, "guest_to_neighbours_A": {"Si": [1.84, 1.84, 1.87], "Ni": [1.94]}, "guest_Voronoi_volume_A3": 11.6, "largest_move_of_the_host_A": 0.78, "guest_Bader_charge_e": -2.45, "guest_Hirshfeld_moment_muB": 0.0, "segregation_energy_eV": -1.56}}, {"form": "in place of Si, 1.1 Å from the plane", "such_places_per_nm2": 1.54, "r²SCAN": {"site_without_the_guest": {"neighbours": "4 Ni at a mean 2.37 Å and 6 Si at a mean 2.67 Å", "Voronoi_volume_A3": 13.9}, "guest_off_that_site_A": 1.36, "guest_to_neighbours_A": {"Si": [1.86, 1.87, 1.92], "Ni": [2.0]}, "guest_Voronoi_volume_A3": 11.8, "largest_move_of_the_host_A": 0.74, "guest_Bader_charge_e": -2.31, "guest_Hirshfeld_moment_muB": 0.0, "segregation_energy_eV": -1.42}}, {"form": "in place of Si, 3.7 Å from the plane (the tightest site)", "such_places_per_nm2": 1.54, "r²SCAN": {"site_without_the_guest": {"neighbours": "4 Ni at a mean 2.31 Å and 6 Si at a mean 2.69 Å", "Voronoi_volume_A3": 13.8}, "guest_off_that_site_A": 0.68, "guest_to_neighbours_A": {"Ni": [1.95, 2.02, 2.12], "Si": [2.01, 2.37]}, "guest_Voronoi_volume_A3": 12.4, "largest_move_of_the_host_A": 0.34, "guest_Bader_charge_e": -1.14, "guest_Hirshfeld_moment_muB": 0.35, "segregation_energy_eV": 0.19}}], "lowest_form": {"segregation_energy_eV": {"r²SCAN": -2.31, "PBEsol": -2.18, "RPBE": -2.03}, "agreement": "The methods agree on the sign. In r²SCAN, PBEsol and RPBE the boundary binds the guest. They span 0.28 eV, or 12% of the largest.", "second_code": "On the same structures and the relaxations' k-points, VASP's r²SCAN differs from our DFT code's by +0.057 eV, or 2.5% of the value."}, "cohesion": {"method": "The cell is parted at the weakest cut that was found for the clean boundary (others may be as weak) by 13 Å of vacuum, with a dipole correction, and relaxed. The change in the work of separation is the guest's energy on the faces less that in its lowest form at the boundary (Rice and Wang's measure), so a positive one strengthens it and a negative one embrittles it. This is ideal brittle parting, with no plasticity, and it matters only as far as the guest gathers there. r²SCAN relaxed 6 of the potential's forms on the faces.", "lab_check": "Too few measurements could be compared to pass or fail our changes to cohesion in conducting compounds. r²SCAN had the right sign for 0 of 2 guests that mechanical tests find to strengthen NiAl's boundaries, or for 2 of 2 with the guest left where the cut finds it. No other compound was checked.", "with_the_guest_in_its_lowest_form_on_or_just_under_either_face": {"form": "0.5 Å beneath the outermost plane of a face that ends in Si, though open to the vacuum, with one Si site left empty 2.3 Å away", "r²SCAN": {"site_without_the_guest": {"neighbours": "2 Ni at a mean 2.30 Å and 3 Si at a mean 2.51 Å"}, "guest_off_that_site_A": 2.34, "guest_to_neighbours_A": {"Si": [1.8, 1.81], "Ni": [1.88]}, "largest_move_of_the_host_A": 0.37, "guest_Bader_charge_e": -1.9, "guest_Hirshfeld_moment_muB": 0.0, "change_in_work_function_eV": 0.1, "segregation_energy_eV": -2.13}, "PBEsol": {"guest_Hirshfeld_moment_muB": 0.0}, "RPBE": {"guest_Hirshfeld_moment_muB": 0.0}, "change_in_work_of_separation_eV_per_guest": {"r²SCAN": 0.18, "PBEsol": -0.03, "RPBE": -0.14}, "at_this_coverage": {"r²SCAN": {"J_m2": 0.02, "percent_of_the_clean_work": 1.0}}, "agreement": "The methods disagree on the sign. In RPBE it lowers the work of separation of the boundary. In r²SCAN it raises the work of separation of the boundary. In PBEsol the value is within 0.05 eV of zero. They span 0.32 eV, or 178% of the largest."}, "with_the_guest_left_where_that_cut_finds_it": {"form": "in place of Si, 1.0 Å beneath the outermost plane of a face that ends in Si, though open to the vacuum", "r²SCAN": {"site_without_the_guest": {"neighbours": "4 Ni at a mean 2.45 Å and 5 Si at a mean 2.85 Å"}, "guest_off_that_site_A": 1.36, "guest_to_neighbours_A": {"Si": [1.83, 1.96], "Ni": [1.86, 2.07]}, "largest_move_of_the_host_A": 0.75, "guest_Bader_charge_e": -1.87, "guest_Hirshfeld_moment_muB": 0.0, "change_in_work_function_eV": -0.06, "segregation_energy_eV": -0.96}, "PBEsol": {"guest_Hirshfeld_moment_muB": 0.0}, "RPBE": {"guest_Hirshfeld_moment_muB": 0.0}, "change_in_work_of_separation_eV_per_guest": {"r²SCAN": 1.35, "PBEsol": 1.02, "RPBE": 0.83}, "at_this_coverage": {"r²SCAN": {"J_m2": 0.17, "percent_of_the_clean_work": 7.8}}, "agreement": "The methods agree on the sign. In r²SCAN, PBEsol and RPBE it raises the work of this parting, which isn't the easiest. They span 0.52 eV, or 39% of the largest."}}, "structure": {"about": "The lowest form at the boundary, relaxed in r²SCAN, in Å, from the guest outwards. The boundary is normal to z.", "cell": [[10.772, 0.0, 0.0], [5.386, 12.044, 0.0], [0.0, 0.0, 25.739]], "atoms": "C 0.00 0.00 0.00; Si -1.25 -1.46 0.06; Si -1.44 0.80 -1.00; Si 1.34 -1.42 0.04; Si 1.43 0.76 -1.14; Ni 1.44 0.81 1.18; Ni -0.02 1.37 -2.88; Ni -0.08 1.38 3.01; Ni -2.60 -1.16 -1.74; Ni 2.62 -1.17 -1.82; Ni 0.10 -3.41 0.14; Ni -2.79 -1.14 1.74; Ni 2.80 -1.20 1.77; Si 1.33 -0.39 3.35; Ni -2.59 2.62 0.02; Si -1.42 -0.40 3.42; Ni 2.64 2.65 -0.18; Si -1.36 -0.46 -3.47; Si 1.32 -0.44 -3.51; Si -1.35 -2.86 2.17; Si 1.25 -2.92 -2.15; Si 1.35 2.95 2.06; Si 1.32 -2.88 2.21; Si -1.27 -3.01 -2.06; Si -1.35 3.03 2.11; Si -3.76 0.87 1.01; Si -1.43 3.07 -2.12; Si 3.74 0.89 1.10; Si 1.35 3.12 -2.18; Si 4.08 -1.46 -0.09; Si -4.13 -1.48 -0.08; Ni -0.05 -2.26 3.98; Ni -0.03 -2.30 -4.00; Si 1.34 4.55 -0.08; Si -1.41 4.67 0.07; Ni 0.09 4.86 1.78; Ni -0.11 4.88 -1.82; Si 1.34 1.97 -4.64; Si -1.36 1.95 -4.65; Si 1.32 2.00 4.66; Si -1.41 2.01 4.65; Si -4.01 -0.49 -3.40; Si 4.04 -0.45 -3.44; Si 4.05 -0.43 3.47; Si -4.09 -0.41 3.44; Si -1.23 -5.12 1.05; Si 5.33 0.55 -0.67; Si -3.97 2.99 -2.11; Si -4.05 -2.97 -2.13; Si 4.08 -2.91 -2.19; Si 4.02 3.03 -2.14; Si 1.13 -5.21 -1.23; Si -4.14 -2.91 2.12; Si 3.99 3.19 2.11; Si 1.55 -5.23 1.08; Ni 2.68 0.20 5.26; Ni 2.69 0.19 -5.30; Ni -2.70 0.15 -5.30; Ni -2.79 0.21 5.27; Si 3.98 4.57 -0.10; Ni 2.69 3.75 3.93; Ni 2.69 3.73 -3.99; Ni -2.73 -4.65 2.82; Ni -2.66 -4.71 -2.79; Ni 2.67 -4.68 -2.84; Ni -2.70 3.70 -4.02; Ni 2.59 -4.65 3.01; Ni -2.74 3.77 3.96; Si 1.30 -1.59 5.77; Si -1.40 -1.59 5.76; Si 1.34 -1.66 -5.79; Si -1.36 -1.68 -5.80; Ni 5.36 1.41 2.78; Si -2.81 -5.49 -0.70; Ni 5.41 1.29 -2.80; Si -1.41 -4.02 4.63; Si 1.28 -4.01 4.70; Si -1.37 -4.11 -4.59; Si 1.33 -4.07 -4.64; Si 4.05 1.93 -4.56; Si -4.06 1.91 -4.59; Ni -5.44 -3.41 -0.15; Si 4.03 1.99 4.60; Si -4.10 2.01 4.60; Si -1.36 5.60 3.37; Si 1.33 5.58 -3.43; Si 1.33 5.58 3.49; Si -1.38 5.57 -3.51; Si -4.36 -5.15 1.09; Ni -0.01 2.58 -6.44; Ni -0.03 2.65 6.46; Ni -5.38 -2.30 -3.99; Ni -5.41 -2.29 3.96; Si -1.40 0.86 7.02; Si 1.32 0.84 7.05; Si -1.35 0.78 -7.05; Si 4.01 -1.63 5.78; Si 1.35 0.80 -7.07; Si 4.04 -1.65 -5.78; Si -4.06 -1.67 -5.79; Si -4.10 -1.63 5.78; Si -4.02 -4.09 -4.57; Si -4.06 -4.04 4.62; Si 1.34 4.37 -5.78; Si -1.34 4.36 -5.80; Si 1.32 4.39 5.77; Si -1.39 4.42 5.77; Ni 5.46 4.86 -1.81; Ni 5.40 5.02 1.71; Ni -0.06 -0.97 7.53; Ni 0.03 -1.04 -7.56; Si -6.70 -3.07 2.07; Si 4.05 5.55 -3.43; Si 4.01 5.60 3.44; Si 6.77 3.14 2.11; Ni 2.68 -3.44 -6.42; Ni 2.65 -3.38 6.47; Ni -2.74 -3.39 6.43; Ni -2.71 -3.48 -6.40; Ni -0.09 -5.82 5.30; Ni 0.00 -5.87 -5.31; Si 3.99 0.82 7.07; Si 4.00 0.80 -7.09; Si -4.06 0.77 -7.07; Si -4.10 0.83 7.05; Si 6.84 4.52 -0.03; Si 3.98 4.39 5.79; Si 4.02 4.36 -5.80; Si -6.63 -5.21 -1.12; Ni -6.75 -5.23 1.14; Ni 5.36 2.55 -6.39; Si -1.34 -2.84 -8.17; Ni 5.34 2.62 6.42; Si -1.40 -2.76 8.21; Si 1.31 -2.73 8.26; Si 1.35 -2.83 -8.23; Si 1.30 -5.17 7.04; Si -1.41 -5.18 7.06; Si 1.35 -5.24 -7.06; Si -1.36 -5.26 -7.08; Si -1.34 3.19 -8.24; Si 1.30 3.21 -8.25; Si -1.37 3.29 8.25; Si 1.28 3.27 8.29; Si -6.75 -4.06 -4.63; Si -6.78 -4.02 4.67; Ni -2.73 1.50 8.82; Ni -5.43 -1.01 7.56; Ni 2.65 1.48 8.86; Ni -2.70 1.42 -8.87; Ni -5.42 -1.04 -7.59; Si 6.68 5.60 3.53; Si 6.74 5.52 -3.53; Ni 2.63 1.45 -8.93; Si -1.40 -0.33 9.32; Si -1.35 -0.41 -9.33; Ni -2.66 4.98 -7.56; Ni 2.65 5.01 7.56; Ni 2.65 4.99 -7.59; Ni -2.75 5.04 7.54; Si 1.27 -0.34 9.42; Si 1.31 -0.41 -9.42; Ni -5.41 -5.81 5.28; Ni -5.39 -5.83 -5.30; Si 3.99 -2.81 -8.24; Si -4.07 -2.84 -8.19; Si 3.97 -2.75 8.29; Si -4.07 -2.79 8.23; Si 4.01 3.18 -8.19; Si -4.09 -5.20 7.08; Si -4.08 -5.22 -7.09; Si 4.01 3.24 8.22; Si 6.69 4.40 5.78; Si 6.73 4.34 -5.82; Ni -0.04 -4.53 8.83; Ni 0.00 -4.60 -8.87; Si -4.06 -0.37 9.35; Si 3.98 -0.39 -9.38; Si 4.01 -0.38 9.43; Si -4.09 -0.43 -9.48; Ni -2.65 -2.21 -9.85; Ni 2.62 -2.12 10.06; Ni -2.73 -2.16 10.03; Ni 2.67 -2.21 -10.06; Ni -0.02 3.81 -10.07; Ni -0.07 3.90 10.06; Si -1.43 2.05 -10.71; Si 1.28 5.63 -9.38; Si 1.33 2.17 10.73; Si 1.34 2.02 -10.77; Si -1.38 5.61 -9.43; Si 6.74 3.18 -8.17; Si -1.47 2.22 10.74; Ni -0.13 0.35 11.06; Si -6.73 -5.21 -7.07; Si 1.32 5.64 9.43; Si 6.68 3.25 8.21; Si -6.77 -5.18 7.07; Si -1.42 5.68 9.43; Ni -0.09 0.20 -11.16; Ni -5.43 -4.55 8.87; Ni -5.45 -4.57 -8.93; Si -1.39 -3.97 -10.65; Si 1.23 -3.80 10.74; Si -1.29 -3.91 10.71; Si 1.26 -3.97 -10.72; Si 3.96 2.07 10.68; Si -4.08 2.05 -10.65; Si -3.98 2.11 10.71; Si 4.02 5.65 9.35; Si 3.96 2.22 -10.79; Si 3.99 5.59 -9.48; Si -1.19 -1.63 11.64; Ni 5.43 3.82 -9.85; Si 1.17 -1.70 -11.82; Ni 5.35 3.86 10.03; Si -1.65 -1.61 -11.79; Si -4.12 -3.95 10.68; Si -4.12 -3.80 -10.78; Ni 5.24 0.34 -11.09; Ni 5.45 0.33 11.05; Ni -4.11 -1.64 -11.72; Si 2.74 -1.36 12.17; Si -4.23 -1.66 11.75; Si 1.59 4.31 -11.78; Si 4.29 -1.71 -11.78; Si -1.53 4.32 -11.82; Ni 2.56 -5.68 11.06; Ni -2.63 -5.69 11.05; Ni -2.84 -5.69 -11.09; Si 6.67 5.69 9.33; Si 6.73 5.62 -9.34; Si 1.35 0.62 12.76; Ni 2.61 -5.82 -11.16; Si -1.54 0.69 12.82; Si 0.04 4.66 12.17; Ni -0.18 -3.37 -12.67; Si 3.85 4.37 11.75; Ni 3.97 4.38 -11.72; Si -6.75 -3.85 10.73; Ni -2.87 2.65 -12.67; Ni 2.67 2.54 12.75; Si -6.74 -4.00 -10.77; Si 3.98 0.63 12.78; Si -4.00 0.50 -12.80; Si 1.15 -5.33 12.82; Si -1.31 -5.52 -12.80; Si 6.43 4.41 -11.79; Si 6.89 4.39 11.64; Ni -5.41 -3.48 12.75; Si -4.09 -5.39 12.78; Si -6.73 -5.40 12.76"}, "run_times": ["relaxations with the learned potential PET-MAD, which propose the guest's sites, 3 runs (96 to 252 atoms): 131 to 2,356 s each on 16 vCPUs (AMD EPYC, Intel Xeon).", "r²SCAN relaxation in our DFT code, 7 runs (96 atoms): 52 to 736 s each on 8 vCPUs (AMD EPYC, Intel Xeon).", "r²SCAN single point, with a search for lower electronic states, in our DFT code, 2 runs (96 atoms): 416 to 453 s each on 8 vCPUs (AMD EPYC, Intel Xeon).", "PBEsol stresses of the perfect crystal, for its lattice, in our DFT code (3 atoms): 6 s on 16 vCPUs (AMD EPYC).", "PBEsol single point, with a search for lower electronic states, in our DFT code, 2 runs (96 atoms): 225 to 324 s each on 8 vCPUs (AMD EPYC, Intel Xeon).", "RPBE stresses of the perfect crystal, for its lattice, in our DFT code (3 atoms): 6 s on 16 vCPUs (AMD EPYC).", "RPBE single point, with a search for lower electronic states, in our DFT code, 2 runs (96 atoms): 258 to 371 s each on 8 vCPUs (AMD EPYC, Intel Xeon).", "r²SCAN relaxation in our DFT code, 9 runs (252 atoms): 14 to 28 s each on one H200.", "r²SCAN relaxation in our DFT code, 15 runs (252 atoms): 205 to 708 s each on 16 vCPUs (AMD EPYC, Intel Xeon).", "r²SCAN single point, with a search for lower electronic states, in our DFT code, 10 runs (252 atoms): 52 to 87 s each on one H200.", "PBEsol single point, with a search for lower electronic states, in our DFT code, 4 runs (252 atoms): 27 to 46 s each on one H200.", "RPBE single point, with a search for lower electronic states, in our DFT code, 4 runs (252 atoms): 28 to 43 s each on one H200.", "r²SCAN single point, with a search for lower electronic states, in our DFT code (252 atoms): 2,778 s on 32 vCPUs (Intel Xeon).", "r²SCAN single point, with a search for lower electronic states, in our DFT code, in which at least one calculation stopped for want of memory: 293 s on 32 vCPUs (AMD EPYC 9755).", "r²SCAN single point, with a search for lower electronic states, in our DFT code (252 atoms): 1,058 s on 60 vCPUs (Intel Xeon).", "PBEsol single point, with a search for lower electronic states, in our DFT code (252 atoms): 45 s on one H100.", "RPBE single point, with a search for lower electronic states, in our DFT code (252 atoms): 48 s on one H100."]}